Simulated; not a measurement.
{"formula": "K2NaSbCl6", "space_group": "P2_1/c", "property": "effective masses", "method": {"name": "r²SCAN+rVV10 without spin–orbit coupling or phonons, as the bare bands' conductivity masses, averaged over each edge's carriers at 300 K", "program": "The DFT code and BoltzTraP2 26.3.1", "known_error": "We have no test on bands as narrow as its holes', whose masses depend strongly on the functional, and whose real carriers often hop as small polarons, while in our tests the electrons' masses of 12 semiconductors were 8% off HSE06's."}, "notes": ["A carrier's mass is the harmonic mean over directions.", "The distance to the next band is the least at one k-point, among the states within 0.1 eV of the edge.", "Spin–orbit coupling on its heavy atoms can change the masses markedly.", "Coordinates of k are in the reciprocal axes of the conventional cell.", "The remaining notes are on the crystal's structure and ground state.", "The gap of a halide in r²SCAN+rVV10 is typically 25 to 35% too narrow, by our tests.", "With spin–orbit coupling a gap in r²SCAN+rVV10 is usually too narrow, so it needn't be nearer the real one than the gap without."], "caution": "Some of these results are doubtful; see the notes after them.", "structure": {"cell": {"a": 7.071, "b": 7.582, "c": 12.541, "beta": 124.98}, "sites": [["K", "4e", 0.2787, 0.0826, 0.7492], ["Na", "2a", 0, 0, 0], ["Sb", "2d", 0.5, 0, 0.5], ["Cl", "4e", 0.1457, 0.0272, 0.2531], ["Cl", "4e", 0.2443, 0.688, 0.0521], ["Cl", "4e", 0.3716, 0.2013, 0.053]], "relaxed_in": "r²SCAN+rVV10", "starting_structure": "a calculated one from the Open Quantum Materials Database"}, "values": {"electron_mass_mₑ": 1.2, "electron_masses_by_direction_mₑ": {"along b": 0.77, "at 3° from c": 1.4, "at 3° from the normal to the bc plane": 2.1}, "electron_density_of_states_mass_mₑ": 1.3, "effective_density_of_conduction_states_at_300_K_per_cm3": 3.7e+19, "conduction_bottom_at": "zone-boundary point k = (0.5, 0, −1)", "distance_to_the_next_conduction_band_eV": 0.02, "hole_mass_mₑ": 9.9, "hole_masses_by_direction_mₑ": {"along b": 6.3, "at 16° from the normal to the ab plane": 9.3, "at 16° from a": 26}, "hole_density_of_states_mass_mₑ": 14, "effective_density_of_valence_states_at_300_K_per_cm3": 1.3e+21, "valence_top_at": "near k = (0, 0.22, 0)", "distance_to_the_next_valence_band_eV": 0.0}, "ground_state": {"method": "r²SCAN+rVV10", "program": "dft", "energy_above_hull_meV_per_atom": 14, "magnetic_order": "none"}, "notes_on_the_results": {"notes": ["A check of the slopes at some points suggests that the interpolation makes the holes about 9% too heavy.", "The remaining notes are on the crystal's structure and ground state.", "Learned potentials relaxed some other structures of this formula and put them higher, and DFT didn't calculate them, so one may still be lower."]}, "run_times": {"this_property": ["r²SCAN+rVV10 single point with band energies, 6 runs (20 atoms, 24 k-points): from 6 s (bands at 5 k-points) to 48 s (bands at 320 k-points) on 16 vCPUs, summing to 2.5 min.", "r²SCAN+rVV10 single point with band energies (20 atoms, 24 k-points, bands at 1 k-point): 19 s on 4 vCPUs (Intel Xeon).", "BoltzTraP2, band interpolation and Boltzmann transport (20 atoms, 7 bands, 488 irreducible k-points): 15 s on 4 vCPUs (AMD EPYC).", "Together these used 43 vCPU-minutes."]}}